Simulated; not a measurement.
{"property": "migration barrier, by several methods", "host": "SiC", "host_structure": "3C", "defect": "interstitial Li", "charge": 1, "unpaired_electrons": 0, "definition": "The highest point of the lowest path that was found on which the guest can travel without end in at least one direction, counted from the defect's lowest form (a form is a relaxed local minimum), at a fixed charge and spin. As for diffusion in equilibrium, the path needn't pass through that form, though a guest that starts there has to get out of it first. The guest may take a host atom's site while that atom stays beside it (within 3.3 Å for the lowest form, unless the path has a lower one, and about 4.7 Å on the way, or 0.3 Å more in the larger cell). It leaves out the energy to form the defect, and any trapping at others. That path is r²SCAN's, for travel in all three dimensions. Only this charge was tried. It needn't be the stable one at a given Fermi level.", "in_every_method": "The structures are r²SCAN's, in fixed supercells on the host's r²SCAN lattice, and the other methods' values are at those. A method shares the doubts of those that it builds on. There is no zero-point, thermal or spin–orbit term, and the two functionals have no added dispersion term. The values are for supercells with no spin polarisation, and a state with opposite moments on two parts of the defect can be lower. A charged cell has a uniform background, and no correction, which would nearly cancel in a barrier.", "check_against_measurements": "Only the two functionals were set against measurements of anything like this defect. The search can miss a lower form or path, which no later method would mend, and a measured barrier can include trapping or be along a harder direction.", "methods": [{"method": "r²SCAN", "program": "dft", "how": "Plane-wave PAW DFT, on the host's r²SCAN lattice, with the supercell fixed and all atoms free. Forms were relaxed from many starts and joined by climbing-image elastic bands, in r²SCAN at 420 eV, in 128 sites with one mean-value k-point. The search then went on from its low forms and hops in 250 sites with one mean-value k-point. In all it took 47 relaxations and 15 bands in r²SCAN. r²SCAN's barrier is from single points on the deciding structures, at 520 eV with 2×2×2 k-points. Those runs were made earlier, and aren't among the times below.", "known_error": "It missed 10 loosely measured barriers of interstitials, most in nitrides, by 0.43 eV on average (at worst 1.15 too low).", "barrier_eV": 2.03}, {"method": "HSE06", "program": "dft", "how": "r²SCAN's value, plus the change from r²SCAN to HSE06 in self-consistent single points, in 128 sites at 520 eV with one mean-value k-point.", "known_error": "With its own structures it did about as well as r²SCAN on those.", "barrier_eV": 2.01}, {"method": "RPA+ on r²SCAN's orbitals", "program": "dft", "how": "r²SCAN's value, plus the change from r²SCAN to exact exchange with random-phase correlation and a local short-range correction, evaluated once on r²SCAN's orbitals. That is for the whole cell of 128 sites at 500 eV, without the cores' correlation, at the one k-point (½, ½, 0).", "known_error": "It wasn't checked on this sort of defect, and was no nearer than r²SCAN to other guests' measured barriers. Another k-point moved its change by up to 0.24 eV in a test with a small gap, and by 0.03 or less in four others.", "barrier_eV": 2.03, "each_run_with_its_scf": ["20.1 minutes on 32 vCPUs, with 23 GiB", "34.6 minutes on 32 vCPUs, with 23 GiB"]}, {"method": "RPA+ on HSE06's orbitals", "program": "dft", "how": "HSE06's value, plus the change from HSE06 to exact exchange with random-phase correlation and a local short-range correction, evaluated once on HSE06's orbitals. That is for the whole cell of 128 sites at 500 eV, without the cores' correlation, at the one k-point (½, ½, 0).", "known_error": "It wasn't checked on this sort of defect, and was no nearer than r²SCAN to other guests' measured barriers. Other k-points moved its change by up to 0.05 eV in five hops in Si and Ge.", "barrier_eV": 2.03, "each_run_with_its_scf": ["24.4 minutes on 32 vCPUs, with 37 GiB", "27.1 minutes on 32 vCPUs, with 37 GiB"]}, {"method": "CCSD(T) embedded in RPA+", "program": "dft", "how": "The value in RPA+ on HSE06's orbitals, plus the change when coupled cluster with singles, doubles and perturbative triples replaces it for 58 electrons on and around 1 Li, 7 C and 10 Si, in the same cell and at the same k-point. It keeps about 8 to 11 virtual natural orbitals for each occupied one, with an MP2 correction for more. The rest of the crystal stays in RPA+.", "known_error": "It wasn't checked on this sort of defect, and was no nearer than r²SCAN to other guests' measured barriers. A larger region or more virtual orbitals moved it by up to 0.03 eV in five simple closed-shell hops.", "barrier_eV": 2.05, "each_run_with_its_scf_and_rpa": ["60.5 minutes on 32 vCPUs, with 42 GiB", "56.4 minutes on 32 vCPUs, with 42 GiB"]}], "warnings_in_those_runs": {"correlation_precision": "With these settings, the correlated method runs partly below double precision."}, "structures": {"about": "r²SCAN's places in the smaller cell, in Å, of the atoms near the change, at the minimum and then at the saddle, where like atoms are paired by nearness. The saddle needn't lie beside the minimum, so the arrows needn't show a single hop, and an atom's periodic image may be nearer to the guest than the place that is shown. A star marks CCSD(T)'s region.", "unit_cell_ang": [[4.356, 0.0, 0.0], [0.0, 4.356, 0.0], [0.0, 0.0, 4.356]], "supercell_ang": [[0.0, 8.713, 8.713], [8.713, 0.0, 8.713], [8.713, 8.713, 0.0]], "atoms": ["Li* 0.00 0.00 0.00 → 0.65 0.65 0.66", "C* 1.09 -1.09 1.09 → 1.10 -1.10 1.10", "C* -1.09 1.09 1.09 → -1.10 1.10 1.10", "C* 1.09 1.09 -1.09 → 1.10 1.10 -1.10", "C* -1.09 -1.09 -1.09 → -1.08 -1.08 -1.08", "Si* 2.26 0.00 0.00 → 2.35 -0.07 -0.07", "Si* 0.00 2.26 0.00 → -0.07 2.34 -0.07", "Si* 0.00 0.00 2.26 → -0.07 -0.07 2.35", "Si* -2.26 0.00 0.00 → -2.19 0.00 0.00", "Si* 0.00 -2.26 0.00 → 0.00 -2.19 0.00", "Si* 0.00 0.00 -2.27 → 0.00 0.00 -2.19", "Si* 2.18 2.18 2.18 → 2.17 2.17 2.17", "C* 1.10 1.10 3.28 → 1.08 1.08 3.28", "C* 3.28 1.10 1.10 → 3.28 1.08 1.08", "C* 1.10 3.28 1.10 → 1.08 3.28 1.08", "Si* 2.18 -2.19 2.18 → 2.19 -2.19 2.19", "Si* -2.19 2.18 2.18 → -2.19 2.19 2.19", "Si* 2.18 2.18 -2.19 → 2.19 2.19 -2.19"]}, "run_times": ["r²SCAN single point, in the DFT code, 2 runs (129 atoms): 10 to 14 s each on 16 vCPUs (AMD EPYC).", "HSE06 single point, in the DFT code, 2 runs (129 atoms): 47 to 61 s each on 16 vCPUs (AMD EPYC).", "RPA+ single point on r²SCAN's orbitals, in the DFT code, 2 runs (129 atoms): 1,206 to 2,079 s each on 32 vCPUs (AMD EPYC, Intel Xeon).", "RPA+ single point on HSE06's orbitals, in the DFT code, 2 runs (129 atoms): 1,468 to 1,627 s each on 32 vCPUs (AMD EPYC).", "CCSD(T) within RPA+ single point on HSE06's orbitals, in the DFT code, 2 runs (129 atoms): 3,387 to 3,630 s each on 32 vCPUs (AMD EPYC)."]}